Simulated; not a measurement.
{"formula": "YZn17Al", "space_group": "R3m", "property": "relaxed structure and formation energy", "method": {"name": "r²SCAN", "program": "dft", "known_error": "On alloys and other crystals with few anions or none in our tests, it missed measured formation enthalpies by 0.05 eV per atom and volumes by 1.5% on average. Its competing phases and elements may have used any of our builds. Put on one zero, their energies agreed within 0.13 meV per atom in nine of ten, but about one magnetic run in fifty ended in another state."}, "notes": ["A learned potential took the relaxation's first steps, and DFT finished it. No distortion of lower symmetry was looked for, except any that an order of spins or orbitals brings, so the crystal may be unstable against one.", "The hull is built from a list of measured and predicted phases of these elements, in the same method. Most of those were relaxed by a learned potential and then loosely by DFT, which in a few left the potential's cell as it was.", "In our tests the cohesive energies of 22 transition metals missed by 0.4 eV per atom on average, and a compound carries its elements' errors in proportion.", "The states at the Fermi level are averaged over about 0.1 eV.", "A label such as Zn1 counts that element's sites, in the structure's order.", "The formation energy is relative to hcp Y (ferromagnetic in r²SCAN, unlike the real metal; the moments lower that metal by about 40 meV per Y atom), hcp Zn and fcc Al.", "Our list of phases has no other structure of this formula, so none was compared."], "structure": {"cell": {"a": 8.733, "c": 13.274}, "sites": [["Y", "3a", 0, 0, 0.0003], ["Zn", "3a", 0, 0, 0.2391], ["Zn", "3a", 0, 0, 0.4347], ["Zn", "9b", 0.1636, 0.8364, 0.1594], ["Zn", "9b", 0.166, 0.834, 0.8325], ["Zn", "9b", 0.1669, 0.8331, 0.5137], ["Zn", "18c", 0.005, 0.3561, 0.0012], ["Al", "3a", 0, 0, 0.7514]], "relaxed_in": "r²SCAN", "before_relaxation": {"source": "a calculated one from the Alexandria database", "space_group": "R3m", "cell": {"a": 8.892, "c": 13.436}, "sites": [["Y", "3a", 0, 0, 0], ["Zn", "3a", 0, 0, 0.24], ["Zn", "3a", 0, 0, 0.4353], ["Zn", "9b", 0.163, 0.837, 0.1591], ["Zn", "9b", 0.1651, 0.8349, 0.8316], ["Zn", "9b", 0.1674, 0.8326, 0.514], ["Zn", "18c", 0.0055, 0.3561, 0.0008], ["Al", "3a", 0, 0, 0.7471]]}}, "values": {"formation_energy_eV_per_atom": -0.109, "energy_above_hull_meV_per_atom": 38, "cohesive_energy_eV_per_atom": 1.83, "band_gap_eV": 0.0, "states_at_fermi_level_per_eV_per_atom": 0.22, "unenhanced_sommerfeld_coefficient_mJ_per_K2_per_mol_of_atoms": 0.52, "density_g_per_cm3": 6.97, "volume_Å3_per_atom": 15.38, "magnetic_order": "none", "dimensions_of_bonding": 3, "is_polar": true, "nearest_neighbours_Å": {"Zn–Zn": 2.51, "Zn–Al": 2.73, "Y–Zn": 3.09}, "neighbours": {"Y": "19 Zn at 3.09 to 3.36 Å and 1 Al at 3.30 Å", "Zn1": "13 Zn (7 at 2.60 to 2.71 and 6 at 3.07 Å) and 1 Y at 3.17 Å", "Zn2": "13 Zn (7 at 2.60 to 2.73 and 6 at 3.09 Å)", "Zn3": "10 Zn at 2.51 to 2.69 Å and 1 Y at 3.25 Å", "Zn4": "9 Zn at 2.51 to 2.71 Å, 1 Al at 2.73 Å and 2 Y at 3.35 and 3.36 Å [icosahedron]", "Zn5": "9 Zn at 2.52 to 2.73 Å, 1 Al at 2.82 Å and 1 Y at 3.24 Å", "Zn6": "11 Zn at 2.56 to 3.15 Å, 1 Al at 3.07 Å and 1 Y at 3.09 Å", "Al": "12 Zn (3 at 2.73, 3 at 2.82 and 6 at 3.07 Å) and 1 Y at 3.30 Å"}, "lowest_mixture_of_other_formulas": [{"formula": "YZn12", "space_group": "I4/mmm", "share_of_atoms": 0.684, "formation_energy_eV_per_atom": -0.214, "structure_is_from": "the Materials Project"}, {"formula": "Zn", "share_of_atoms": 0.263}, {"formula": "Al", "share_of_atoms": 0.053}], "energy_above_that_mixture_meV_per_atom": 38}, "notes_on_the_results": {"notes": ["No lower state came from starting with parallel spins."]}, "run_times": {"relaxation_and_ground_state": ["The learned potential PET-MAD, first guess at the structure, which DFT may not use (19 atoms): 19 s on 4 vCPUs (Intel Xeon).", "r²SCAN single point, 2 runs (19 atoms): 34 s (112 k-points, light settings) and 40 s (32 k-points, spin-polarised) on 4 vCPUs (Intel Xeon).", "r²SCAN single point, 3 runs (19 atoms): from 13 s (112 k-points, spin-polarised, light settings) to 29 s (400 k-points) on 16 vCPUs (Intel Xeon), summing to 61 s.", "r²SCAN relaxation, 2 runs (19 atoms): 16 s (400 k-points, 4 steps) and 32 s (175 k-points, 5 steps) on 16 vCPUs.", "r²SCAN single point with band energies (19 atoms, 175 k-points, bands at 98 k-points): 20 s on 16 vCPUs (AMD EPYC).", "Together these used 41 vCPU-minutes."]}}